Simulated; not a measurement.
{"formula": "Cs2HgPdCl6", "space_group": "I4/mmm", "property": "phonon spectrum", "method": {"name": "harmonic phonons by finite displacements in r²SCAN+rVV10", "program": "The DFT code for the forces and phonopy 4.13 for the interpolation, with our own scripts for the force constants and sums", "known_error": "In our tests of r²SCAN on insulators without moments, the highest optical frequency at Γ, without any longitudinal shift, was typically 1.3% from the measured one (91 crystals) and the entropy at 298 K 1.2% (62), with nine in ten within about 6 and 4%, but one soft polar mode was 30% too low."}, "notes": ["The force constants are from frozen waves at 4 distinct wavevectors, on a superlattice that is at least 14 Å across.", "The LO–TO splitting is from Born charges and ε∞ found by perturbation theory with r²SCAN.", "The optical frequencies at Γ are without the shift of the longitudinal modes.", "The sums over the modes are given whether or not the crystal survives to each temperature, and leave out anharmonicity and thermal expansion.", "An instability between the calculated wavevectors could be missed, as could a weak one to a uniform strain.", "The Debye temperature is that of a Debye spectrum with the same mean frequency, and can lie far from the usual one, which rests on the sound waves.", "The dispersion's lines are in the reciprocal axes of the conventional cell, and run from Γ up to the wave that doubles the primitive cell. A point with * is interpolated, which is least sure for the lowest branches, and can make a real mode imaginary. At ζ = 0 the longitudinal modes have their shift for that direction.", "Wavevectors q are in the reciprocal axes of the conventional cell.", "The values leave out spin–orbit coupling.", "The remaining notes are on the crystal's structure and ground state.", "In our tests on compounds of Rh, Ir, Pd, Pt or Au with oxygen or a halogen, the gap in r²SCAN+rVV10 was typically 30 to 50% narrower than HSE06's, which may itself be too wide."], "structure": {"cell": {"a": 7.387, "c": 10.592}, "sites": [["Cs", "4d", 0, 0.5, 0.25], ["Hg", "2a", 0, 0, 0], ["Pd", "2b", 0, 0, 0.5], ["Cl", "4e", 0, 0, 0.2225], ["Cl", "8h", 0.2775, 0.2775, 0]], "relaxed_in": "r²SCAN+rVV10", "starting_structure": "a measured one from the Crystallography Open Database"}, "values": {"has_imaginary_modes": false, "highest_frequency_cm-1": 340, "optical_frequencies_at_gamma_cm-1": [39, 46, 46, 47, 49, 51, 51, 52, 52, 78, 78, 85, 92, 106, 106, 113, 113, 128, 154, 160, 160, 247, 270, 313, 314, 314, 337], "highest_longitudinal_frequency_at_gamma_cm-1": 340, "frequencies_at_zone_boundary_cm-1": {"q = (0, 0, 1)": [33, 33, 40, 40, 42, 43, 52, 52, 53, 60, 72, 72, 78, 79, 79, 95, 96, 96, 113, 113, 134, 158, 160, 160, 261, 269, 306, 315, 315, 339], "q = (1/2, 1/2, 0)": [34, 35, 37, 39, 40, 46, 47, 51, 54, 59, 61, 74, 81, 82, 82, 94, 94, 111, 115, 118, 128, 151, 159, 160, 248, 290, 300, 313, 315, 337], "q = (1/2, 0, 1/2)": [37, 38, 40, 41, 47, 48, 52, 57, 60, 62, 66, 68, 71, 75, 75, 84, 100, 104, 115, 121, 129, 154, 157, 159, 267, 274, 300, 314, 327, 338]}, "dispersion_cm-1": {"(ζ, 0, 0)": {"ζ = 0": [0, 0, 0, 39, 46, 46, 47, 49, 51, 52, 52, 52, 78, 85, 88, 92, 106, 106, 113, 126, 127, 153, 160, 160, 247, 270, 313, 314, 332, 337], "ζ = 1/2*": [31, 36, 43, 46, 46, 47, 48, 53, 60, 60, 66, 68, 68, 76, 81, 87, 103, 105, 112, 121, 130, 154, 157, 159, 260, 274, 305, 314, 329, 338], "ζ = 1": [33, 33, 40, 40, 42, 43, 52, 52, 53, 60, 72, 72, 78, 79, 79, 95, 96, 96, 113, 113, 134, 158, 160, 160, 261, 269, 306, 315, 315, 339]}, "(ζ, ζ, 0)": {"ζ = 0": [0, 0, 0, 39, 46, 46, 47, 49, 51, 52, 52, 52, 78, 85, 88, 92, 106, 106, 113, 126, 127, 153, 160, 160, 247, 270, 313, 314, 332, 337], "ζ = 1/4*": [22, 23, 40, 46, 46, 47, 47, 48, 53, 55, 57, 67, 74, 81, 82, 90, 103, 109, 114, 123, 128, 152, 158, 160, 252, 278, 308, 314, 327, 338], "ζ = 1/2": [34, 35, 37, 39, 40, 46, 47, 51, 54, 59, 61, 74, 81, 82, 82, 94, 94, 111, 115, 118, 128, 151, 159, 160, 248, 290, 300, 313, 315, 337]}, "(0, 0, ζ)": {"ζ = 0": [0, 0, 0, 39, 46, 46, 47, 51, 51, 52, 52, 52, 78, 78, 92, 95, 106, 106, 113, 113, 130, 153, 160, 160, 247, 270, 313, 314, 314, 340], "ζ = 1/2*": [18, 18, 41, 44, 44, 44, 45, 50, 50, 55, 63, 63, 78, 78, 83, 93, 99, 99, 115, 115, 130, 156, 160, 160, 259, 270, 308, 315, 315, 338], "ζ = 1": [33, 33, 40, 40, 42, 43, 52, 52, 53, 60, 72, 72, 78, 79, 79, 95, 96, 96, 113, 113, 134, 158, 160, 160, 261, 269, 306, 315, 315, 339]}}, "density_of_states": {"bin_width_cm-1": 20, "percent_of_modes": [0, 8, 25, 14, 8, 10, 5, 9, 1, 0, 0, 0, 2, 3, 2, 7, 6]}, "mean_frequency_cm-1": 125, "mean_frequency_by_element_cm-1": {"Cs": 48, "Hg": 77, "Pd": 152, "Cl": 154}, "debye_temperature_of_the_mean_frequency_K": 240, "widest_gap_cm-1": 86, "branch_groups": [{"branches": 21, "range_cm-1": [0, 134], "kinetic_energy_percent": {"Cl": 50, "Cs": 29, "Hg": 13}}, {"branches": 3, "range_cm-1": [151, 161], "kinetic_energy_percent": {"Cl": 86, "Pd": 14}}, {"branches": 6, "range_cm-1": [247, 340], "kinetic_energy_percent": {"Cl": 84, "Pd": 13}}], "zero_point_energy_meV_per_atom": 23.3, "vibrational_free_energy_meV_per_atom": {"50 K": 21, "100 K": 13, "200 K": -17, "298 K": -58, "600 K": -228, "1000 K": -512}, "vibrational_entropy_J_per_K_mol_atoms": {"50 K": 9.9, "100 K": 21.0, "200 K": 35.5, "298 K": 44.8, "600 K": 61.8, "1000 K": 74.5}, "isochoric_heat_capacity_J_per_K_mol_atoms": {"50 K": 13.1, "100 K": 18.8, "200 K": 22.7, "298 K": 23.8, "600 K": 24.7, "1000 K": 24.8}, "isochoric_specific_heat_at_298_K_J_per_g_K": 0.303, "mean_on_site_force_constant_N_per_m": {"Cs": 20, "Hg": 140, "Pd": 210, "Cl": 69}, "rms_displacement_along_one_axis_at_298_K_Å": {"Cs": 0.171, "Hg": 0.13, "Pd": 0.115, "Cl": 0.173}, "rms_displacement_along_one_axis_at_0_K_Å": {"Cs": 0.053, "Hg": 0.04, "Pd": 0.041, "Cl": 0.068}, "rms_displacement_by_axis_at_298_K_Å": {"Cs": {"c": 0.176, "perpendicular to c": 0.169}, "Hg": {"c": 0.119, "perpendicular to c": 0.135}, "Pd": {"c": 0.119, "perpendicular to c": 0.113}, "Cl": {"c": 0.181, "perpendicular to c": 0.169}}}, "ground_state": {"method": "r²SCAN+rVV10", "program": "dft", "energy_above_hull_meV_per_atom": 0, "magnetic_order": "none"}, "notes_on_the_results": {"notes": ["The zone's boundary is listed only where a wave doubles the cell. The softest mode there has 56% of its kinetic energy on Hg, 21% on Cl, 13% on Pd and 10% on Cs, and moves the atoms mostly perpendicular to c. Hg moves furthest."]}, "run_times": {"this_property": ["r²SCAN+rVV10 single point (10 atoms, 128 k-points): 17 s on 4 vCPUs (AMD EPYC).", "r²SCAN+rVV10 single point, 31 runs: from 11 s (10 atoms, 128 k-points) to 27 s (20 atoms, 64 k-points) on 16 vCPUs (AMD EPYC), summing to 10 min.", "r²SCAN DFPT permittivity and Born charges with their ground state (10 atoms, 75 k-points, 6×6×6 k-mesh for the density and further k-points of its own for the field's response): 55 s on 16 vCPUs (AMD EPYC).", "phonopy, phonon spectrum and thermal properties from given force constants (10 atoms): 3 s on 4 vCPUs (AMD EPYC).", "phonopy, phonon density of states from given force constants (10 atoms): 2 s on 4 vCPUs (AMD EPYC).", "phonopy, phonon dispersion from given force constants (10 atoms): 2 s on 4 vCPUs (AMD EPYC).", "Together these used 3.0 vCPU-hours."]}}